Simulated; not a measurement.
{"formula": "Y2MgPd2", "space_group": "Immm", "property": "orbital make-up of the electronic states", "method": {"name": "r²SCAN, with Löwdin's projections of the states", "program": "our DFT code", "known_error": "In our tests on 61 crystals, our DFT code and VASP agreed within 0.05 eV on a centre and 1 point on a share nine times in ten, but another choice of orbitals often changes a share by 10 to 60% of itself, and typically moves a centre by 0.1 eV, or by 0.3 for an early metal's d and 0.7 for a metal's p."}, "notes": ["Our DFT code projects the states on free atoms' orbitals, made orthogonal by Löwdin's method, and our own script averages over energy, so counts and shares are approximate.", "A shell's centre is the mean energy of the middle 80% of its filled states, over all its element's atoms, and its marks are the means around their 10% and 90% points. Its count includes its share of the bonds, so a formally empty shell has one too.", "Energies are from the Fermi level, and states are counted down to −12 eV, or −17 for Y 4d. A shell may have gaps between its marks, so its centre is a mean and needn't be a level. Weight in a distant band can pull a mark far out, and the centre too.", "Densities of states are of both spins, and are converged to about 5%, except beside narrow peaks and in dips. Those at the Fermi level are averaged over about 0.1 eV, so beside a steep edge they take in its tail.", "The rest of the states lies in shells that aren't named, such as most elements' outer s, or in no orbital, as between the atoms. Most metals' empty p shells aren't projected on, so their neighbours' counts and shares take in part of that weight.", "The d shell of Y is wide enough to take in part of the neighbours' states, so its weight in the filled states and at the Fermi level can be too high."], "caution": "The crystal's structure or ground state is in some doubt; see the notes after the results.", "structure": {"cell": {"a": 4.462, "b": 5.869, "c": 8.356}, "sites": [["Y", "4i", 0, 0, 0.2965], ["Mg", "2b", 0, 0.5, 0.5], ["Pd", "4g", 0, 0.2684, 0]], "relaxed_in": "r²SCAN", "starting_structure": "a calculated one from the Alexandria database"}, "values": {"filled_shells": {"Y 4d": {"electrons_per_atom": 2.1, "centre_eV": -2.12, "lower_mark_eV": -4.3, "upper_mark_eV": -0.2}, "Pd 4d": {"electrons_per_atom": 9.3, "centre_eV": -3.57, "lower_mark_eV": -4.4, "upper_mark_eV": -2.6}}, "states_at_the_fermi_level_per_eV_per_atom": 0.62, "mean_states_per_eV_per_atom_in_ranges_from_the_fermi_level": {"−1.5 to 0 eV": 0.46, "−0.3 to 0 eV": 0.61, "0 to 0.3 eV": 0.79, "0 to 1.5 eV": 0.89}, "shares_at_the_fermi_level_percent": {"Y 4d": 59, "Pd 4d": 9, "the rest": 32}, "states_at_the_fermi_level_per_eV_per_atom_of_its_element": {"Y 4d": 0.91, "Pd 4d": 0.14}}, "ground_state": {"method": "r²SCAN", "program": "our DFT code", "energy_above_hull_meV_per_atom": 36, "magnetic_order": "none"}, "notes_on_the_results": {"notes": ["Within 1.5 eV of the Fermi level the density of states, per eV and atom and averaged over about 0.1 eV, is highest (1.27) at the upper end of that range. Within 1.5 eV of the Fermi level it is lowest (0.33) at −1.40 eV.", "The remaining notes are on the crystal's structure and ground state.", "Another structure of this formula, one from the Materials Project in space group P4/mbm, lies 34 meV per atom below the crystal."]}, "run_times": {"this_property": ["Our DFT code, r²SCAN single point with density of states (5 atoms, 10×10×10 k-mesh, 19×19×19 k-mesh for the density of states): 42 s on 16 vCPUs (Intel Xeon)."]}}